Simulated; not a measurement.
{"formula": "La12Ru2Pt5", "space_group": "C2/m", "property": "orbital make-up of the electronic states", "method": {"name": "r²SCAN, with Löwdin's projections of the states", "program": "our DFT code", "known_error": "In our tests on 61 crystals, our DFT code and VASP agreed within 0.05 eV on a centre and 1 point on a share nine times in ten, but another choice of orbitals often changes a share by 10 to 60% of itself, and typically moves a centre by 0.1 eV, or by 0.3 for an early metal's d and 0.7 for a metal's p."}, "notes": ["Our DFT code projects the states on free atoms' orbitals, made orthogonal by Löwdin's method, and our own script averages over energy, so counts and shares are approximate.", "A shell's centre is the mean energy of the middle 80% of its filled states, over all its element's atoms, and its marks are the means around their 10% and 90% points. Its count includes its share of the bonds, so a formally empty shell has one too.", "Energies are from the Fermi level, and states are counted down to −12 eV, or −17 for La 5d. A shell may have gaps between its marks, so its centre is a mean and needn't be a level. Weight in a distant band can pull a mark far out, and the centre too.", "Densities of states are of both spins, and are converged to about 5%, except beside narrow peaks and in dips. Those at the Fermi level are averaged over about 0.1 eV, so beside a steep edge they take in its tail.", "The rest of the states lies in shells that aren't named, such as most elements' outer s, or in no orbital, as between the atoms. Most metals' empty p shells aren't projected on, so their neighbours' counts and shares take in part of that weight.", "The d shell of La is wide enough to take in part of the neighbours' states, so its weight in the filled states and at the Fermi level can be too high.", "The f shell of La is empty in the free atom, so its count is mixed in from other states, and its weight in the filled states and at the Fermi level depends much on the projection.", "These states are calculated without spin–orbit coupling, which would split Pt 5d."], "caution": "The crystal's structure or ground state is in some doubt; see the notes after the results.", "values": {"filled_shells": {"La 5d": {"electrons_per_atom": 2.1, "centre_eV": -2.03, "lower_mark_eV": -4.0, "upper_mark_eV": -0.2}, "La 4f": {"electrons_per_atom": 0.2, "centre_eV": -2.22, "lower_mark_eV": -3.9, "upper_mark_eV": -0.2}, "Ru 4d": {"electrons_per_atom": 7.4, "centre_eV": -2.24, "lower_mark_eV": -3.0, "upper_mark_eV": -1.5}, "Pt 5d": {"electrons_per_atom": 8.9, "centre_eV": -3.65, "lower_mark_eV": -4.0, "upper_mark_eV": -3.2}}, "states_at_the_fermi_level_per_eV_per_atom": 0.86, "mean_states_per_eV_per_atom_in_ranges_from_the_fermi_level": {"−1.5 to 0 eV": 0.66, "−0.3 to 0 eV": 0.81, "0 to 0.3 eV": 1.01, "0 to 1.5 eV": 1.28}, "shares_at_the_fermi_level_percent": {"La 5d": 68, "La 4f": 7, "Pt 5d": 3, "Ru 4d": 3, "the rest": 18}, "states_at_the_fermi_level_per_eV_per_atom_of_its_element": {"La 5d": 0.94, "La 4f": 0.097, "Ru 4d": 0.24, "Pt 5d": 0.1}}, "structure": {"cell": {"a": 16.718, "b": 7.675, "c": 9.519, "beta": 106.26}, "sites": [["La", "4i", 0.0094, 0, 0.8045], ["La", "4i", 0.4977, 0, 0.2397], ["La", "8j", 0.1545, 0.2456, 0.57], ["La", "8j", 0.1697, 0.2666, 0.0922], ["Ru", "4g", 0, 0.2858, 0], ["Pt", "2c", 0, 0, 0.5], ["Pt", "4i", 0.3026, 0, 0.6408], ["Pt", "4i", 0.3105, 0, 0.1686]], "relaxed_in": "r²SCAN", "starting_structure": "a calculated one from the Alexandria database"}, "ground_state": {"method": "r²SCAN", "program": "our DFT code", "energy_above_hull_meV_per_atom": 48, "magnetic_order": "ferromagnetic", "kind_of_order_is_decided_in_this_method": false}, "notes_on_the_results": {"notes": ["Within 1.5 eV of the Fermi level the density of states, per eV and atom and averaged over about 0.1 eV, is highest (1.73) at the upper end of that range. Within 1.5 eV of the Fermi level it is lowest (0.46) at the lower end of that range.", "The remaining notes are on the crystal's structure and ground state.", "The magnetic order is undecided, since a rougher run with opposed spins, which are slight within the atomic spheres, ended near or below parallel spins and wasn't followed up. DFT often gives a metal weak moments that the real one lacks, so this one's may not be real."]}, "run_times": {"this_property": ["Our DFT code, r²SCAN single point with density of states (19 atoms, 100 k-points, 800-point k-mesh for the density of states, spin-polarised): 12 min on 16 vCPUs (Intel Xeon)."]}}